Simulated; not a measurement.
{"formula": "BaNiAuGa2", "space_group": "P4/nmm", "property": "plasma frequency and Fermi velocity", "method": {"name": "r²SCAN", "program": "The DFT code and BoltzTraP2 26.3.1", "known_error": "In our tests on 28 metals, its plasma frequencies missed the measured ones by 13% in the median and were mostly too high, most of all in the magnets Fe and FeSn, at 1.7 and 2.6 times the measured."}, "notes": ["BoltzTraP2 interpolated the bands from 1560 irreducible k-points. The sums over the Fermi surface are at 300 K, without spin–orbit coupling. The plasma frequency is Drude's, unscreened. All electrons are taken to have one mean free path λ, which isn't calculated. Correlations that make electrons heavier are left out."], "values": {"plasma_frequency_eV": 4.39, "rms_fermi_velocity_1e5_m_per_s": 5.43, "resistivity_times_mean_free_path_1e-16_ohm_m2": 14.6, "lowest_plasma_frequency_eV": 2.87, "highest_plasma_frequency_eV": 4.97, "resistivity_times_mean_free_path_along_best_axis_1e-16_ohm_m2": 11.4, "resistivity_times_mean_free_path_along_worst_axis_1e-16_ohm_m2": 33.1}, "structure": {"origin_choice": 2, "cell": {"a": 4.442, "c": 10.715}, "sites": [["Ba", "2c", 0.25, 0.25, 0.2359], ["Ni", "2a", 0.75, 0.25, 0], ["Au", "2c", 0.25, 0.25, 0.6346], ["Ga", "2b", 0.75, 0.25, 0.5], ["Ga", "2c", 0.25, 0.25, 0.9089]], "relaxed_in": "r²SCAN", "starting_structure": "a calculated one from the Open Quantum Materials Database"}, "ground_state": {"method": "r²SCAN", "program": "dft", "energy_above_hull_meV_per_atom": 124, "magnetic_order": "none"}, "notes_on_the_results": {"notes": ["The plasma frequency is 4.97 eV in the ab plane and 2.87 along c, with a root mean square of 4.39. On their own k-mesh, these sums have 0.53 states per eV and atom at the Fermi level.", "The resistivity times λ is 11.4 × 10⁻¹⁶ Ω m² in the ab plane and 33.1 along c, with a harmonic mean of 14.6."]}, "run_times": {"this_property": ["r²SCAN single point with band energies (10 atoms, 200 k-points, bands at 50 k-points): 24 s on 4 vCPUs (Intel Xeon).", "r²SCAN single point with band energies, 9 runs (10 atoms, 200 k-points): from 11 s (bands at 105 k-points) to 33 s (bands at 780 k-points) on 16 vCPUs, summing to 3.1 min.", "BoltzTraP2, band interpolation and Boltzmann transport, 5 runs (10 atoms): from 5 s (7 bands, 50 irreducible k-points) to 19 s (8 bands, 1,560 irreducible k-points) on 4 vCPUs (Intel Xeon), summing to 44 s.", "Together these used 54 vCPU-minutes."]}}